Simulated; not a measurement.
{"formula": "AlSe", "space_group": "P-6m2", "property": "band gap", "method": {"name": "HSE06, without phonons or spin–orbit coupling, but for the values that name the coupling", "program": "dft", "known_error": "In our tests on 150 semiconductors to which it gave 1 to 4 eV, HSE06 missed the measured gap by 0.3 eV on average, and was up to about 1 eV too narrow in ionic ones."}, "structure": {"cell": {"a": 3.747, "c": 16.442}, "sites": [["Al", "2g", 0, 0, 0.0784], ["Al", "2h", "1/3", "2/3", 0.4216], ["Se", "2g", 0, 0, 0.352], ["Se", "2i", "2/3", "1/3", 0.148]], "relaxed_in": "r²SCAN+rVV10", "starting_structure": "a calculated one from the Alexandria database"}, "values": {"band_gap_eV": 1.89, "gap_type": "indirect", "valence_top_at": "Γ", "conduction_bottom_at": "M", "least_direct_gap_eV": 2.94, "least_direct_gap_at": "Γ", "band_gap_with_spin_orbit_eV": 1.88}, "ground_state": {"method": "r²SCAN+rVV10", "program": "dft", "energy_above_hull_meV_per_atom": 11, "band_gap_eV": 1.52, "magnetic_order": "none"}, "notes_on_the_results": {"notes": ["The gap with spin–orbit coupling is HSE06's, less the 0.01 eV that the coupling takes from the gap in r²SCAN on this structure."]}, "run_times": {"this_property": ["HSE06 single point with band energies (8 atoms, 72 k-points, bands at 2 k-points): 26 s on 16 vCPUs (AMD EPYC).", "r²SCAN single point, 2 runs (8 atoms): 8 s (72 k-points) and 11 s (300 k-points) on 4 vCPUs (AMD EPYC).", "r²SCAN single point with band energies, 2 runs (8 atoms, 72 k-points): 11 s (bands at 22 k-points) and 15 s (bands at 56 k-points) on 4 vCPUs (AMD EPYC).", "r²SCAN+SOC single point with band energies (8 atoms, 72 k-points, with a search for the band edges over many further k-points): 16 s on 16 vCPUs (AMD EPYC).", "Together these used 14 vCPU-minutes.", "Of these, the runs added for a study of the band edges with spin–orbit coupling (methods run: r²SCAN, r²SCAN+SOC) used 7.3 vCPU-minutes.", "A calculation may also rest on runs that weren't added for it."]}}